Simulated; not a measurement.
{"formula": "Ag3AsO4", "space_group": "P-43n", "property": "a calculation that gave no result", "of": {"calculation": "band gap's change with temperature"}, "method": {"name": "the non-adiabatic theory of Allen, Heine and Cardona, with r²SCAN's electrons and harmonic phonons from displaced atoms in a supercell", "program": "dft"}, "notes": ["The remaining notes are on the crystal's structure and ground state.", "A real form can lie above another if it is made at high pressure or temperature. DFT can also misrank two forms, as r²SCAN puts rutile above anatase, and hcp Co above bcc.", "r²SCAN puts Cu's and Ag's filled d levels too high, so such a compound's gap is typically 0.8 to 1.5 eV too narrow, and can close."], "caution": "The crystal's structure or ground state is in some doubt; see the notes after the results.", "structure": {"cell": {"a": 6.139}, "sites": [["Ag", "6c", 0.25, 0.5, 0], ["As", "2a", 0, 0, 0], ["O", "8e", 0.1601, 0.1601, 0.1601]], "relaxed_in": "r²SCAN", "starting_structure": "a calculated one from the Materials Project"}, "ground_state": {"method": "r²SCAN", "program": "dft", "energy_above_hull_meV_per_atom": 9, "magnetic_order": "none"}, "notes_on_the_results": {"notes": ["The long polar waves need the crystal's Born charges, which couldn't be had. In r²SCAN the crystal has no gap, or almost none, and so no permittivity.", "The remaining notes are on the crystal's structure and ground state.", "The crystal lies 9 meV per atom above another structure of this formula, one built by analogy with a form of Ag₃VO₄, in space group C2/c."]}, "run_times": {"this_calculation": ["The learned potential PET-OMAD, relaxation, and quasi-harmonic phonons in supercells (16-atom unit cell): 2.8 min on 4 vCPUs (AMD EPYC).", "The learned potential PET-MAD, relaxation, and quasi-harmonic phonons in supercells (16-atom unit cell): 3.2 min on 4 vCPUs (AMD EPYC).", "Together these used 24 vCPU-minutes."]}}